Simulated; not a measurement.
{"material": "I4₁/amd Sn(100) on Pnma Ir₂Si(100)", "family": "joints between two conductors", "design": {"substrate": "Ir2Si", "film": "Sn", "fit": 1}, "method": "One abrupt interface between two stoichiometric slabs in vacuum, at 0 K, with the film strained to the substrate. Indices are on the axes of each space group's standard setting. Each crystal was relaxed beforehand in r²SCAN+rVV10 in VASP. The learned potential PET-MAD ranked its faces and endings, and with D3 chose the arrangement, and but for magnetic metals and some other magnets set the film's thinning and inner displacements and each slab's far face, which DFT holds as they are. r²SCAN+rVV10 in our DFT code (PAW, 480 eV, dipole correction) relaxed up to 6 Å on each side of the interface, and the same atoms of each slab alone, for up to three pairs of endings. The values are those of the pair with the highest work of separation less the cost of its two cuts, which is the potential's less what the bare slabs gain in DFT.", "check_against_measurements": {"summary": "The works were compared with published values for 30 pairs. The 6 pairs of solid elements, whose values rest on estimated surface energies, were 0.27 J/m² off (root mean square), but the 24 of a metal on a carbide, nitride or boride, mostly measured as liquid drops and then raised by 28% (the median by which the solid metals' calculated surface energies exceed their liquids' measured surface tensions), were 1.3 J/m² too high on average, and their differences hardly beat predicting none (1.15 against 1.26 J/m²). The work functions of 41 faces, nearly all of elements, were 0.31 eV off, and 0.11 eV too low on average. Works between other compounds, and the distance, are unchecked. About a fifth of the library was added after this comparison: most of its magnets, ordered alloys and semimetals, every crystal of over 24 atoms, and those with Pr, Nd or a noble gas.", "properties": {"work of separation": {"bar": "missed, with an error in a change of 1.18 J/m², against a bar of 0.45 and 1.44 for predicting no change", "least_change_taken_as_resolved": "1.45 J/m²"}, "contact potential": {"bar": "missed, with an error in a change of 0.41 eV, against a bar of 0.30 and 0.82 for predicting no change", "least_change_taken_as_resolved": "0.45 eV"}}}, "warnings": ["Nothing tests how far the two crystals would react in time, or whether this interface could be grown. Other faces, endings or oxygen contents can give very different values."], "caution": "Some of these results are doubtful; see the notes after them.", "substrate": {"formula": "Ir2Si", "space_group": "Pnma", "lattice_lengths_A": [5.265, 3.976, 7.646], "face": "(100)", "cells_in_the_ending": 1, "outer_planes_before_relaxing": "Ir₂, IrSi at 1.1 Å, IrSi at 1.8 Å, Ir₂ at 2.8 Å", "on_the_relaxed_bare_face": "each element's outermost atom lies at a depth of 0.0 Å for Ir and 0.2 Å for Si", "bare_work_function_eV": 4.7}, "film": {"formula": "Sn", "space_group": "I4_1/amd", "lattice_lengths_A": [5.836, 5.836, 3.185], "face": "(100)", "cells_in_the_ending": 1, "outer_planes_before_relaxing": "Sn₂, Sn₂ at 2.9 Å", "note": "The lattice lengths are the unstrained crystal's, and the bare levels the strained film's.", "bare_work_function_eV": 4.14}, "fit": "5 cells of Sn(100) on 3 of Ir₂Si(100), with [01-2] along [011], in 91.2 Å² and 130 atoms; the film is strained by −0.2% and −1.6% in the plane and +0.9% along its normal", "values": {"work_of_separation_J_per_m2": 3.28, "shortest_distance_across_A": 2.6, "contact_potential_eV": -0.56}, "standard_errors": {}, "definitions": {"work_of_separation_J_per_m2": "The energy to part the interface into two relaxed slabs, with the film still strained.", "shortest_distance_across_A": "The shortest distance between an atom of the substrate and one of the film.", "contact_potential_eV": "The film's work function less the substrate's, on the bare faces that join."}, "search": ["the learned potential PET-MAD, with D3's dispersion, relaxed 30 placings of 3 pairs of endings, and has a work of separation of 3.33 J/m² for this one", "Ir₂Si ends, before relaxing and in one cell of its face, in Ir₂, IrSi at 1.1 Å, IrSi at 1.8 Å, Ir₂ at 2.8 Å", "Sn ends, before relaxing and in one cell of its face, in Sn₂, Sn₂ at 2.9 Å"], "other_endings": ["in the same DFT with Ir₂Si ending in Ir, IrSi at 1.1 Å, IrSi at 1.8 Å, Ir₂ at 2.8 Å (the cut goes through a plane of Ir₂, and leaves it partly filled, with Ir), which ranks 0.20 J/m² behind: contact potential −0.70 eV and work of separation 3.08 J/m², with a bare work function of 4.84 eV for Ir₂Si and Sn–Ir nearest across (its joined cell's furthest atom, of Sn, moved 1.73 Å; less sure, for a rearranged joined cell)", "in the same DFT with Ir₂Si ending in Ir, IrSi at 0.8 Å, IrSi at 1.5 Å, Ir₂ at 2.5 Å (the cut goes through a plane of Ir₂, and leaves it partly filled, with Ir), which ranks 0.28 J/m² behind: contact potential −0.69 eV and work of separation 3.00 J/m², with a bare work function of 4.83 eV for Ir₂Si and Sn–Ir nearest across (its joined cell's furthest atom, of Sn, moved 0.94 Å)"], "bonding": "shortest distance across 2.60 Å (Sn–Ir, the film's atom first); contacts within 1.17 times their covalent radii and 0.7 Å of both atoms' shortest: Sn–Ir 29.6 per nm² at 2.60–3.27 Å, Sn–Si 2.2 per nm² at 2.77–2.90 Å", "structure": {"cell_A": [[3.976, 7.646, 0.0], [-7.953, 7.646, 0.0], [0.0, 0.0, 35.84]], "symbols": "Ir Si Si Ir Ir Ir Ir Si Si Ir Ir Ir Ir Si Si Ir Ir Ir Ir Si Si Ir Ir Ir Ir Si Si Ir Ir Ir Ir Si Si Ir Ir Ir Ir Si Si Ir Ir Ir Ir Si Si Ir Ir Ir Ir Si Si Ir Ir Ir Ir Si Si Ir Ir Ir Ir Si Si Ir Ir Ir Ir Si Si Ir Ir Ir Ir Si Si Ir Ir Ir Ir Si Si Ir Ir Ir Ir Si Si Ir Ir Ir Sn Sn Sn Sn Sn Sn Sn Sn Sn Sn Sn Sn Sn Sn Sn Sn Sn Sn Sn Sn Sn Sn Sn Sn Sn Sn Sn Sn Sn Sn Sn Sn Sn Sn Sn Sn Sn Sn Sn Sn", "substrate_atoms": 90, "positions_from_the_learned_potential_A": [[-2.98, 8.21, 6.59], [-2.98, 10.62, 6.65], [-4.97, 6.79, 6.96], [-0.99, 11.89, 7.28], [-0.99, 9.31, 8.06], [-2.98, 13.61, 8.17], [-2.98, 10.95, 9.08], [-2.98, 8.31, 9.06], [-0.99, 12.29, 9.64], [-4.97, 7.1, 9.84], [-0.99, 9.92, 10.66], [-2.98, 13.06, 10.86], [-2.98, 8.21, 11.57], [-2.98, 10.7, 11.8], [-4.97, 6.87, 12.27], [-0.99, 12.03, 12.51], [-0.99, 9.18, 13.23], [-2.98, 13.77, 13.46], [-2.98, 10.89, 14.21], [-2.99, 8.43, 14.44], [-0.97, 12.15, 14.97], [-4.98, 7.1, 15.12], [-0.97, 9.83, 15.88], [-2.97, 13.01, 16.03], [-2.98, 8.16, 16.84], [-2.97, 10.56, 17.27], [-5.02, 6.8, 17.59], [-0.96, 11.93, 17.61], [-0.96, 9.2, 18.57], [-3.08, 13.35, 18.74], [-6.96, 8.21, 6.59], [1.0, 2.97, 6.65], [2.98, 6.79, 6.96], [-4.97, 11.89, 7.28], [-4.97, 9.31, 8.06], [1.0, 5.96, 8.17], [1.0, 3.3, 9.08], [-6.96, 8.31, 9.06], [-4.97, 12.29, 9.64], [2.98, 7.1, 9.84], [-4.97, 9.92, 10.66], [0.99, 5.41, 10.86], [-6.96, 8.21, 11.57], [0.99, 3.05, 11.8], [2.98, 6.87, 12.27], [-4.97, 12.03, 12.51], [-4.97, 9.18, 13.23], [0.99, 6.13, 13.46], [0.98, 3.24, 14.2], [-6.97, 8.44, 14.49], [-4.98, 12.17, 14.93], [2.98, 7.09, 15.12], [-4.99, 9.81, 15.81], [0.95, 5.38, 16.01], [-6.94, 8.05, 16.89], [0.93, 2.86, 17.32], [3.0, 6.81, 17.54], [-5.03, 11.9, 17.46], [-4.98, 9.3, 18.45], [1.03, 5.87, 18.66], [1.0, 8.21, 6.59], [-2.98, 2.97, 6.65], [-0.99, 6.79, 6.96], [-0.99, 4.25, 7.28], [-0.99, 1.67, 8.06], [-2.98, 5.96, 8.17], [-2.98, 3.3, 9.08], [0.99, 8.31, 9.06], [-0.99, 4.64, 9.64], [-0.99, 7.1, 9.84], [-0.99, 2.28, 10.66], [-2.98, 5.41, 10.86], [0.99, 8.21, 11.57], [-2.98, 3.05, 11.8], [-0.99, 6.87, 12.27], [-0.99, 4.39, 12.51], [-0.99, 1.53, 13.23], [-2.98, 6.12, 13.47], [-2.98, 3.25, 14.21], [1.0, 8.45, 14.5], [-1.02, 4.51, 14.97], [-0.99, 7.13, 15.13], [-1.0, 2.19, 15.88], [-2.99, 5.42, 16.06], [1.02, 8.12, 16.91], [1.0, 10.49, 17.45], [-0.98, 6.82, 17.55], [-1.06, 4.31, 17.61], [-0.9, 1.59, 18.56], [-3.03, 6.11, 18.75], [-1.28, 10.38, 29.25], [-2.98, 5.52, 29.24], [-2.84, 4.9, 26.31], [-1.42, 10.96, 26.31], [-1.24, 10.42, 23.39], [-3.08, 5.85, 23.59], [-2.86, 4.77, 20.97], [-1.65, 11.28, 20.19], [-0.48, 7.32, 29.25], [-2.18, 2.46, 29.24], [1.94, 9.49, 26.31], [-0.63, 7.9, 26.31], [-0.4, 7.21, 23.35], [-2.24, 2.31, 23.34], [1.14, 9.59, 20.32], [-0.55, 7.13, 20.38], [0.31, 4.26, 29.25], [2.59, 7.05, 29.24], [2.73, 6.43, 26.31], [0.17, 4.85, 26.31], [0.18, 4.19, 23.37], [2.67, 7.07, 23.26], [2.92, 6.98, 20.28], [-0.14, 4.03, 20.18], [-6.85, 8.85, 29.25], [-4.57, 11.63, 29.24], [-4.43, 11.02, 26.31], [-6.99, 9.43, 26.31], [-6.74, 8.85, 23.33], [-4.73, 11.66, 23.22], [-4.74, 11.52, 20.11], [-6.83, 9.13, 20.35], [-2.07, 13.44, 29.25], [-3.78, 8.58, 29.24], [-3.63, 7.96, 26.31], [-6.19, 6.38, 26.31], [-2.14, 13.38, 23.42], [-3.66, 8.73, 23.12], [-3.13, 8.56, 20.15], [-5.36, 6.6, 20.54]], "relaxed_positions_A": [[-2.98, 8.21, 6.59], [-2.98, 10.62, 6.65], [-4.97, 6.79, 6.96], [-0.99, 11.89, 7.28], [-0.99, 9.31, 8.06], [-2.98, 13.61, 8.17], [-2.98, 10.95, 9.08], [-2.98, 8.31, 9.06], [-0.99, 12.29, 9.64], [-4.97, 7.1, 9.84], [-0.99, 9.92, 10.66], [-2.98, 13.06, 10.86], [-2.98, 8.21, 11.57], [-2.98, 10.7, 11.8], [-4.97, 6.87, 12.27], [-0.99, 12.03, 12.51], [-0.99, 9.18, 13.23], [-2.98, 13.78, 13.48], [-2.97, 10.89, 14.22], [-2.98, 8.45, 14.49], [-0.96, 12.21, 14.93], [-4.96, 7.1, 15.15], [-0.93, 9.9, 15.88], [-2.96, 13.01, 16.05], [-2.98, 8.28, 16.87], [-2.96, 10.69, 17.13], [-5.03, 6.82, 17.6], [-0.95, 11.96, 17.68], [-0.91, 9.19, 18.61], [-3.07, 13.4, 18.79], [-6.96, 8.21, 6.59], [1.0, 2.97, 6.65], [2.98, 6.79, 6.96], [-4.97, 11.89, 7.28], [-4.97, 9.31, 8.06], [1.0, 5.96, 8.17], [1.0, 3.3, 9.08], [-6.96, 8.31, 9.06], [-4.97, 12.29, 9.64], [2.98, 7.1, 9.84], [-4.97, 9.92, 10.66], [0.99, 5.41, 10.86], [-6.96, 8.21, 11.57], [0.99, 3.05, 11.8], [2.98, 6.87, 12.27], [-4.97, 12.03, 12.51], [-4.97, 9.18, 13.23], [0.99, 6.14, 13.48], [0.98, 3.24, 14.19], [-6.96, 8.45, 14.52], [-4.99, 12.21, 14.91], [2.98, 7.09, 15.14], [-5.01, 9.87, 15.82], [0.94, 5.36, 16.05], [-6.94, 8.1, 16.9], [0.92, 2.93, 17.28], [3.01, 6.83, 17.55], [-5.02, 11.94, 17.51], [-5.02, 9.35, 18.45], [1.03, 5.92, 18.71], [1.0, 8.21, 6.59], [-2.98, 2.97, 6.65], [-0.99, 6.79, 6.96], [-0.99, 4.25, 7.28], [-0.99, 1.67, 8.06], [-2.98, 5.96, 8.17], [-2.98, 3.3, 9.08], [0.99, 8.31, 9.06], [-0.99, 4.64, 9.64], [-0.99, 7.1, 9.84], [-0.99, 2.28, 10.66], [-2.98, 5.41, 10.86], [0.99, 8.21, 11.57], [-2.98, 3.05, 11.8], [-0.99, 6.87, 12.27], [-0.99, 4.39, 12.51], [-0.99, 1.53, 13.23], [-2.98, 6.13, 13.49], [-2.97, 3.25, 14.2], [1.0, 8.45, 14.53], [-1.03, 4.57, 14.93], [-0.99, 7.13, 15.16], [-0.99, 2.25, 15.89], [-2.99, 5.4, 16.08], [1.04, 8.15, 16.93], [1.0, 10.52, 17.44], [-0.98, 6.83, 17.55], [-1.08, 4.34, 17.69], [-0.9, 1.6, 18.59], [-3.02, 6.18, 18.76], [-1.28, 10.32, 29.33], [-2.98, 5.45, 29.32], [-2.84, 4.84, 26.39], [-1.42, 10.9, 26.39], [-1.28, 10.39, 23.4], [-3.07, 5.74, 23.62], [-2.85, 4.78, 20.96], [-1.63, 11.26, 20.23], [-0.48, 7.26, 29.33], [-2.19, 2.39, 29.32], [1.93, 9.43, 26.39], [-0.63, 7.84, 26.39], [-0.42, 7.19, 23.37], [-2.26, 2.24, 23.38], [1.15, 9.61, 20.39], [-0.6, 7.13, 20.41], [0.31, 4.2, 29.33], [2.59, 6.98, 29.32], [2.73, 6.37, 26.39], [0.17, 4.78, 26.39], [0.17, 4.12, 23.36], [2.67, 7.0, 23.29], [2.92, 7.0, 20.32], [-0.1, 4.02, 20.23], [-6.85, 8.79, 29.33], [-4.57, 11.57, 29.32], [-4.43, 10.95, 26.39], [-6.99, 9.37, 26.39], [-6.76, 8.82, 23.33], [-4.73, 11.64, 23.22], [-4.77, 11.56, 20.15], [-6.8, 9.1, 20.37], [-2.08, 13.37, 29.33], [-3.78, 8.51, 29.32], [-3.63, 7.9, 26.39], [-6.19, 6.31, 26.39], [-2.13, 13.35, 23.47], [-3.67, 8.66, 23.1], [-3.16, 8.61, 20.12], [-5.35, 6.56, 20.64]], "largest_force_eV_per_A": 0.036}, "notes_on_the_results": {"warnings": ["Alone, the slab of Ir₂Si has rearranged, moving an atom of Si by 1.4 Å. Its bare levels are that slab's, and the work is measured against it."]}, "run_times": ["structure search with the learned potential PET-MAD and D3 (130 atoms): 215 s on 16 vCPUs (Intel Xeon).", "r²SCAN+rVV10 relaxation of a slab in our DFT code, 7 runs (40 to 130 atoms): 51 to 597 s each on 16 vCPUs (AMD EPYC, Intel Xeon).", "r²SCAN+rVV10 single point of a slab in our DFT code, 3 runs (130 atoms): 148 to 163 s each on 60 vCPUs (AMD EPYC).", "r²SCAN+rVV10 single point of a slab in our DFT code, 4 runs (40 to 90 atoms): 53 to 298 s each on 16 vCPUs (AMD EPYC, Intel Xeon)."]}